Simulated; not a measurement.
{"material": "AgMg(110) on ReB₂(10−10) (rhenium diboride structure)", "family": "metal films on borides", "design": {"metal": "AgMg(110)", "substrate": "ReB2(10-10)"}, "interface": "AgMg(110) on ReB₂(10−10) (rhenium diboride structure)", "metal_structure": "caesium chloride", "model": "A clean film on a clean face, at 0 K. It is strained to a common cell with at least six of its atoms to a layer, and never to a smaller one or a multiple of that, even where the two lattices match, so it usually meets the face at many different sites. The work of adhesion is the work to part them, or twice the metal's surface energy if that is less. The contact angle follows from it by the Young–Dupré equation.", "method": "r²SCAN+rVV10 with PAW at 450 eV, in the DFT code. The learned potential PET-MAD searched for the face's reconstruction and the film's placing, and DFT relaxed the lowest that it found, with the ceramic's lower half held and the film's outer layers rigid. There is no dipole correction. Each material's crystal and surface energy, and an insulator's band edges, were calculated once beforehand, and aren't among this design's timed runs.", "check_against_measurements": {"summary": "The work of adhesion was compared with published wetting, mostly read at second hand (Samsonov 1973, Passerone 2006 and 2007, and others). Nearly all is of liquid drops, whose works were divided by 0.78, the median ratio of the liquids' measured tensions to the calculated surface energies. On 18 pairs, changes were 1.21 J/m² off, against 1.36 for predicting none. All 18 were calculated to wet fully, though 13 were measured at over 90°, perhaps on oxidised faces. Each value is then twice the metal's surface energy, whatever the substrate. With one disputed pair, Cu on TiB₂, the method is no better than predicting no change. The height is unchecked. Those pairs are all on TiB₂, ZrB₂ and HfB₂, so the other borides are unchecked, as are films of Sb, Bi and compounds.", "properties": {"work of adhesion": {"bar": "missed, with an error in a change of 1.21 J/m² where at most 0.45 was allowed, and 55% of signs right where 80% were needed", "least_change_taken_as_resolved": "1.3 J/m²"}}}, "warnings": ["The film is perfectly ordered, and none of its elements is let gather at a face. Its contact angle is only formal."], "caution": "Some of these results are doubtful; see the notes after them.", "work_of_adhesion_J_per_m2": 2.18, "work_to_part_J_per_m2": 3.05, "work_to_part_before_sides_relax_J_per_m2": 3.59, "work_to_part_by_PET_MAD_J_per_m2": 2.57, "given_back_as_sides_relax_J_per_m2": {"film": 0.43, "ceramic": 0.11}, "contact_angle_degrees": 0, "metal_surface_energy_J_per_m2": 1.09, "ceramic_surface_energy_mean_of_both_faces_J_per_m2": 3.74, "first_layer_above_highest_ceramic_atom_angstrom": 2.01, "first_layer_to_nearest_ceramic_atom": {"Ag–Re": {"least_angstrom": 2.83, "mean_angstrom": 2.91, "film_atoms": 7, "film_atoms_near_the_least": 7, "near_means_within_angstrom": 0.35}, "Ag–B": {"least_angstrom": 2.31, "mean_angstrom": 2.59, "film_atoms": 7, "film_atoms_near_the_least": 4, "near_means_within_angstrom": 0.35}, "Mg–Re": {"least_angstrom": 2.76, "mean_angstrom": 2.89, "film_atoms": 7, "film_atoms_near_the_least": 6, "near_means_within_angstrom": 0.35}, "Mg–B": {"least_angstrom": 2.36, "mean_angstrom": 2.54, "film_atoms": 7, "film_atoms_near_the_least": 6, "near_means_within_angstrom": 0.35}}, "in_the_top_angstrom_of_a_cell_of_the_bare_face": "2 Re and 4 B", "area_angstrom2": 108.0, "film_principal_strains": [0.0167, -0.007], "angle_as_laid_between_film_shortest_in_plane_bond_and_face_shortest_repeat_degrees": 21.6, "k_mesh": [3, 2, 1], "crystals": ["ReB₂ is indexed in P63/mmc, with a = 2.897 Å, c = 7.457 Å, as DFT relaxed it. It started from the Crystallography Open Database's entry 2310090, which PET-MAD relaxed first.", "AgMg is indexed in Pm-3m, with a = 3.288 Å, as DFT relaxed it. It started from the Crystallography Open Database's entry 1509456, which PET-MAD relaxed first."], "structure_relaxed_by_PET_MAD": {"cell_angstrom": [[2.897, 7.457, 0.0], [-11.589, 7.457, 0.0], [0.0, 0.0, 28.349]], "elements": ["Re", "Re", "Re", "Re", "Re", "B", "B", "B", "B", "B", "B", "B", "B", "B", "B", "Re", "Re", "Re", "Re", "Re", "B", "B", "B", "B", "B", "B", "B", "B", "B", "B", "Re", "Re", "Re", "Re", "Re", "B", "B", "B", "B", "B", "B", "B", "B", "B", "B", "Re", "Re", "Re", "Re", "Re", "B", "B", "B", "B", "B", "B", "B", "B", "B", "B", "Re", "Re", "Re", "Re", "Re", "B", "B", "B", "B", "B", "B", "B", "B", "B", "B", "Re", "Re", "Re", "Re", "Re", "B", "B", "B", "B", "B", "B", "B", "B", "B", "B", "Re", "Re", "Re", "Re", "Re", "B", "B", "B", "B", "B", "B", "B", "B", "B", "B", "Re", "Re", "Re", "Re", "Re", "B", "B", "B", "B", "B", "B", "B", "B", "B", "B", "Mg", "Mg", "Mg", "Mg", "Mg", "Mg", "Mg", "Ag", "Ag", "Ag", "Ag", "Ag", "Ag", "Ag", "Mg", "Mg", "Mg", "Mg", "Mg", "Mg", "Mg", "Ag", "Ag", "Ag", "Ag", "Ag", "Ag", "Ag", "Mg", "Mg", "Mg", "Mg", "Mg", "Mg", "Mg", "Ag", "Ag", "Ag", "Ag", "Ag", "Ag", "Ag", "Mg", "Mg", "Mg", "Mg", "Mg", "Mg", "Mg", "Ag", "Ag", "Ag", "Ag", "Ag", "Ag", "Ag"], "positions_angstrom": [[-8.69, 9.321, 5.502], [-5.793, 9.321, 5.502], [-2.896, 9.321, 5.502], [0.001, 1.864, 5.502], [-2.896, 1.864, 5.502], [-8.69, 11.529, 5.5], [-5.793, 11.529, 5.5], [-5.793, 4.072, 5.5], [0.002, 4.072, 5.5], [-2.896, 4.072, 5.5], [-8.69, 14.57, 5.502], [-8.69, 7.113, 5.502], [-5.793, 7.113, 5.502], [0.001, 7.113, 5.502], [-2.896, 7.113, 5.502], [-7.242, 13.049, 6.213], [-7.242, 5.592, 6.213], [-4.345, 5.592, 6.213], [1.45, 5.592, 6.213], [-1.448, 5.592, 6.213], [-7.242, 10.831, 6.113], [-4.345, 10.831, 6.113], [-4.345, 3.374, 6.113], [-10.139, 10.831, 6.113], [-1.447, 3.374, 6.113], [-7.242, 7.811, 6.113], [-4.345, 7.811, 6.113], [-1.447, 7.811, 6.113], [-10.139, 7.811, 6.113], [1.45, 7.811, 6.113], [-7.243, 9.321, 7.865], [-4.346, 9.321, 7.865], [-1.448, 9.321, 7.865], [-10.14, 9.321, 7.865], [-1.448, 1.864, 7.865], [-7.243, 11.536, 7.872], [-4.346, 11.536, 7.872], [-4.346, 4.079, 7.872], [1.449, 4.079, 7.872], [-1.448, 4.079, 7.872], [-10.14, 7.106, 7.872], [-7.243, 7.106, 7.872], [-4.346, 7.106, 7.872], [1.449, 7.106, 7.872], [-1.448, 7.106, 7.872], [-8.692, 13.05, 8.704], [-8.692, 5.593, 8.704], [-5.794, 5.593, 8.704], [-0.0, 5.593, 8.704], [-2.897, 5.593, 8.704], [-8.692, 10.827, 8.704], [-5.794, 10.827, 8.704], [-2.897, 10.827, 8.704], [0.0, 3.37, 8.704], [-2.897, 3.37, 8.704], [-8.692, 7.815, 8.704], [-5.794, 7.816, 8.704], [-2.897, 7.816, 8.704], [0.0, 0.358, 8.704], [0.0, 7.816, 8.704], [-8.69, 9.319, 10.405], [-5.793, 9.317, 10.412], [-2.899, 9.318, 10.394], [0.003, 1.864, 10.409], [-2.891, 1.862, 10.391], [-8.691, 11.541, 10.388], [-5.797, 11.539, 10.39], [-5.8, 4.085, 10.382], [0.006, 4.085, 10.386], [-2.894, 4.085, 10.38], [-8.688, 14.558, 10.389], [-8.691, 7.099, 10.388], [-5.799, 7.098, 10.388], [0.006, 7.099, 10.382], [-2.9, 7.098, 10.379], [-7.243, 13.046, 11.226], [-7.247, 5.586, 11.224], [-4.351, 5.593, 11.207], [1.456, 5.592, 11.222], [-1.442, 5.586, 11.205], [-7.247, 10.823, 11.229], [-4.348, 10.825, 11.227], [-4.346, 3.381, 11.183], [-10.136, 10.832, 11.227], [-1.446, 3.374, 11.218], [-7.247, 7.808, 11.228], [-4.346, 7.808, 11.222], [-1.449, 7.801, 11.183], [-10.136, 7.816, 11.23], [1.452, 7.815, 11.226], [-7.254, 9.302, 12.937], [-4.345, 9.308, 12.93], [-1.448, 9.314, 12.839], [-10.126, 9.331, 12.937], [-1.445, 1.869, 12.933], [-7.25, 11.529, 12.904], [-4.353, 11.526, 12.92], [-4.341, 4.086, 12.865], [1.452, 4.1, 12.909], [-1.437, 4.088, 12.907], [-10.133, 7.106, 12.905], [-7.246, 7.077, 12.909], [-4.348, 7.093, 12.914], [1.462, 7.107, 12.918], [-1.455, 7.091, 12.866], [-8.684, 13.054, 13.659], [-8.698, 5.574, 13.657], [-5.79, 5.565, 13.651], [0.0, 5.614, 13.648], [-2.894, 5.583, 13.656], [-8.694, 10.872, 13.676], [-5.818, 10.827, 13.691], [-2.853, 10.824, 13.597], [0.008, 3.418, 13.692], [-2.928, 3.384, 13.562], [-8.691, 7.76, 13.674], [-5.802, 7.759, 13.69], [-2.859, 7.795, 13.598], [0.024, 0.347, 13.698], [-0.04, 7.806, 13.578], [-5.807, 16.769, 15.706], [-10.1, 12.036, 15.829], [-10.34, 14.965, 15.606], [-12.642, 22.215, 15.672], [-10.602, 18.712, 15.666], [-15.773, 18.604, 15.606], [-4.426, 14.058, 15.828], [-7.141, 11.656, 15.866], [-7.37, 14.415, 15.858], [-8.559, 16.962, 15.555], [-13.287, 16.732, 15.768], [-12.814, 13.8, 16.029], [-13.271, 19.682, 16.016], [-14.624, 24.039, 15.553], [-6.548, 9.881, 18.165], [-7.354, 13.022, 18.25], [-8.103, 16.132, 18.163], [-12.82, 15.23, 18.277], [-9.043, 19.317, 18.258], [-13.449, 18.288, 18.281], [-14.25, 21.609, 18.267], [-6.293, 18.356, 18.164], [-10.136, 13.995, 18.21], [-10.732, 17.041, 17.872], [-15.513, 16.483, 17.841], [-11.636, 20.455, 18.186], [-16.173, 19.519, 18.213], [-5.457, 15.112, 18.168], [-5.875, 16.742, 20.524], [-9.6, 12.481, 20.524], [-10.428, 15.677, 20.524], [-12.084, 22.069, 20.524], [-11.256, 18.873, 20.524], [-15.809, 17.808, 20.524], [-5.048, 13.546, 20.524], [-6.91, 11.416, 20.525], [-7.738, 14.612, 20.525], [-8.566, 17.808, 20.525], [-13.118, 16.742, 20.525], [-12.291, 13.546, 20.525], [-13.946, 19.938, 20.525], [-14.774, 23.134, 20.525], [-6.496, 9.818, 22.849], [-7.324, 13.014, 22.849], [-8.152, 16.21, 22.849], [-12.704, 15.144, 22.849], [-8.98, 19.405, 22.849], [-13.532, 18.34, 22.849], [-14.36, 21.536, 22.849], [-6.289, 18.34, 22.849], [-10.014, 14.079, 22.849], [-10.842, 17.275, 22.849], [-15.395, 16.21, 22.849], [-11.67, 20.471, 22.849], [-16.223, 19.405, 22.849], [-5.461, 15.144, 22.849]]}, "structure_relaxed_by_DFT": {"cell_angstrom": [[2.897, 7.457, 0.0], [-11.589, 7.457, 0.0], [0.0, 0.0, 28.349]], "elements": ["Re", "Re", "Re", "Re", "Re", "B", "B", "B", "B", "B", "B", "B", "B", "B", "B", "Re", "Re", "Re", "Re", "Re", "B", "B", "B", "B", "B", "B", "B", "B", "B", "B", "Re", "Re", "Re", "Re", "Re", "B", "B", "B", "B", "B", "B", "B", "B", "B", "B", "Re", "Re", "Re", "Re", "Re", "B", "B", "B", "B", "B", "B", "B", "B", "B", "B", "Re", "Re", "Re", "Re", "Re", "B", "B", "B", "B", "B", "B", "B", "B", "B", "B", "Re", "Re", "Re", "Re", "Re", "B", "B", "B", "B", "B", "B", "B", "B", "B", "B", "Re", "Re", "Re", "Re", "Re", "B", "B", "B", "B", "B", "B", "B", "B", "B", "B", "Re", "Re", "Re", "Re", "Re", "B", "B", "B", "B", "B", "B", "B", "B", "B", "B", "Mg", "Mg", "Mg", "Mg", "Mg", "Mg", "Mg", "Ag", "Ag", "Ag", "Ag", "Ag", "Ag", "Ag", "Mg", "Mg", "Mg", "Mg", "Mg", "Mg", "Mg", "Ag", "Ag", "Ag", "Ag", "Ag", "Ag", "Ag", "Mg", "Mg", "Mg", "Mg", "Mg", "Mg", "Mg", "Ag", "Ag", "Ag", "Ag", "Ag", "Ag", "Ag", "Mg", "Mg", "Mg", "Mg", "Mg", "Mg", "Mg", "Ag", "Ag", "Ag", "Ag", "Ag", "Ag", "Ag"], "positions_angstrom": [[-8.69, 9.321, 5.502], [-5.793, 9.321, 5.502], [-2.896, 9.321, 5.502], [0.001, 1.864, 5.502], [-2.896, 1.864, 5.502], [-8.69, 11.529, 5.5], [-5.793, 11.529, 5.5], [-5.793, 4.072, 5.5], [0.002, 4.072, 5.5], [-2.896, 4.072, 5.5], [-8.69, 14.57, 5.502], [-8.69, 7.113, 5.502], [-5.793, 7.113, 5.502], [0.001, 7.113, 5.502], [-2.896, 7.113, 5.502], [-7.242, 13.049, 6.213], [-7.242, 5.592, 6.213], [-4.345, 5.592, 6.213], [1.45, 5.592, 6.213], [-1.448, 5.592, 6.213], [-7.242, 10.831, 6.113], [-4.345, 10.831, 6.113], [-4.345, 3.374, 6.113], [-10.139, 10.831, 6.113], [-1.447, 3.374, 6.113], [-7.242, 7.811, 6.113], [-4.345, 7.811, 6.113], [-1.447, 7.811, 6.113], [-10.139, 7.811, 6.113], [1.45, 7.811, 6.113], [-7.243, 9.321, 7.865], [-4.346, 9.321, 7.865], [-1.448, 9.321, 7.865], [-10.14, 9.321, 7.865], [-1.448, 1.864, 7.865], [-7.243, 11.536, 7.872], [-4.346, 11.536, 7.872], [-4.346, 4.079, 7.872], [1.449, 4.079, 7.872], [-1.448, 4.079, 7.872], [-10.14, 7.106, 7.872], [-7.243, 7.106, 7.872], [-4.346, 7.106, 7.872], [1.449, 7.106, 7.872], [-1.448, 7.106, 7.872], [-8.692, 13.05, 8.704], [-8.692, 5.593, 8.704], [-5.794, 5.593, 8.704], [0.0, 5.593, 8.704], [-2.897, 5.593, 8.704], [-8.692, 10.827, 8.704], [-5.794, 10.827, 8.704], [-2.897, 10.827, 8.704], [0.0, 3.37, 8.704], [-2.897, 3.37, 8.704], [-8.692, 7.815, 8.704], [-5.794, 7.816, 8.704], [-2.897, 7.816, 8.704], [0.0, 0.358, 8.704], [0.0, 7.816, 8.704], [-8.687, 9.32, 10.422], [-5.792, 9.32, 10.429], [-2.899, 9.32, 10.417], [0.006, 1.866, 10.422], [-2.89, 1.865, 10.413], [-8.687, 11.545, 10.382], [-5.793, 11.543, 10.387], [-5.8, 4.089, 10.38], [0.007, 4.089, 10.382], [-2.893, 4.09, 10.376], [-8.682, 14.556, 10.381], [-8.686, 7.095, 10.385], [-5.794, 7.097, 10.388], [0.008, 7.097, 10.379], [-2.9, 7.097, 10.377], [-7.239, 13.049, 11.226], [-7.241, 5.588, 11.241], [-4.347, 5.596, 11.221], [1.459, 5.598, 11.227], [-1.445, 5.591, 11.217], [-7.242, 10.828, 11.228], [-4.343, 10.828, 11.236], [-4.346, 3.377, 11.196], [-10.132, 10.835, 11.224], [-1.443, 3.375, 11.218], [-7.242, 7.808, 11.234], [-4.344, 7.811, 11.232], [-1.448, 7.809, 11.2], [-10.133, 7.812, 11.223], [1.456, 7.813, 11.221], [-7.248, 9.309, 12.921], [-4.343, 9.314, 12.924], [-1.456, 9.318, 12.868], [-10.124, 9.337, 12.905], [-1.445, 1.867, 12.922], [-7.242, 11.538, 12.916], [-4.344, 11.536, 12.936], [-4.353, 4.09, 12.877], [1.454, 4.11, 12.917], [-1.43, 4.094, 12.907], [-10.13, 7.106, 12.912], [-7.238, 7.078, 12.929], [-4.342, 7.094, 12.935], [1.471, 7.099, 12.912], [-1.459, 7.095, 12.89], [-8.677, 13.06, 13.644], [-8.702, 5.578, 13.646], [-5.784, 5.58, 13.66], [0.002, 5.622, 13.635], [-2.891, 5.578, 13.618], [-8.69, 10.876, 13.664], [-5.808, 10.836, 13.679], [-2.858, 10.83, 13.66], [0.021, 3.414, 13.668], [-2.923, 3.392, 13.577], [-8.693, 7.774, 13.675], [-5.792, 7.775, 13.683], [-2.87, 7.79, 13.665], [0.027, 0.352, 13.676], [-0.022, 7.798, 13.575], [-5.824, 16.838, 15.693], [-10.14, 12.039, 15.808], [-10.329, 14.983, 15.568], [-12.917, 21.856, 15.702], [-10.327, 18.78, 15.504], [-15.85, 18.869, 15.625], [-4.484, 14.298, 15.71], [-7.178, 11.692, 15.876], [-7.38, 14.433, 15.832], [-8.506, 16.937, 15.503], [-14.128, 16.586, 15.577], [-12.884, 13.929, 16.005], [-12.991, 19.105, 15.77], [-14.553, 24.116, 15.53], [-6.871, 9.832, 18.135], [-7.889, 13.035, 18.187], [-8.571, 16.151, 18.12], [-13.212, 15.302, 18.225], [-9.297, 19.356, 18.244], [-13.968, 18.38, 18.196], [-14.64, 21.542, 18.281], [-6.663, 18.23, 18.156], [-10.611, 14.131, 18.167], [-11.241, 17.288, 17.78], [-15.84, 16.343, 17.898], [-11.91, 20.389, 18.079], [-16.727, 19.556, 18.157], [-5.843, 15.101, 18.148], [-6.256, 16.763, 20.473], [-9.981, 12.502, 20.473], [-10.809, 15.698, 20.473], [-12.465, 22.089, 20.473], [-11.637, 18.894, 20.473], [-16.19, 17.828, 20.473], [-5.429, 13.567, 20.473], [-7.291, 11.437, 20.473], [-8.119, 14.632, 20.473], [-8.947, 17.828, 20.473], [-13.5, 16.763, 20.473], [-12.672, 13.567, 20.473], [-14.327, 19.959, 20.473], [-15.155, 23.155, 20.473], [-6.877, 9.839, 22.797], [-7.705, 13.034, 22.797], [-8.533, 16.23, 22.797], [-13.086, 15.165, 22.797], [-9.361, 19.426, 22.797], [-13.913, 18.361, 22.797], [-14.741, 21.557, 22.797], [-6.67, 18.361, 22.797], [-10.395, 14.1, 22.797], [-11.223, 17.296, 22.797], [-15.776, 16.23, 22.797], [-12.051, 20.491, 22.797], [-16.604, 19.426, 22.797], [-5.842, 15.165, 22.797]]}, "work_of_adhesion_is_capped": "The calculated work to part is larger than the metal's own work of cohesion, so the work of adhesion is the latter. The work to part is the interface's, and a margin of under about 0.1 J/m² doesn't settle which would break first.", "notes_on_the_results": {"warnings": ["The first layer's atoms have moved sideways against one another by 0.8 Å in rms, so that layer has turned or rearranged under the rest of the film, and the results are for that structure. In PET-MAD this placing takes 2.57 J/m² to part, against a median of 2.55 for all 16."]}, "run_times": ["search of a film's placings with PET-MAD (176 atoms): 117 s on 16 vCPUs (AMD EPYC).", "r²SCAN+rVV10 relaxation of a slab, 5 runs (56 to 176 atoms): 24 to 1,178 s each on 16 vCPUs (AMD EPYC, Intel Xeon)."]}